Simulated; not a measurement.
{"formula": "Cs2ZnH4", "space_group": "Pnma", "property": "effective masses", "method": {"name": "r²SCAN without spin–orbit coupling or phonons, as the bare bands' conductivity masses, averaged over each edge's carriers at 300 K", "program": "The DFT code and BoltzTraP2 26.3.1", "known_error": "We have no test on bands as narrow as its holes', whose masses depend strongly on the functional, and whose real carriers often hop as small polarons, while in our tests the electrons' masses of 12 semiconductors were 8% off HSE06's."}, "notes": ["A carrier's mass is the harmonic mean over directions.", "The distance to the next band is the least at one k-point, among the states within 0.1 eV of the edge.", "Coordinates of k are in the reciprocal axes of the conventional cell.", "The remaining notes are on the crystal's structure and ground state.", "The gap in r²SCAN is typically 20 to 30% too narrow, by our tests."], "values": {"electron_mass_mₑ": 0.68, "electron_masses_by_direction_mₑ": {"along b": 0.59, "along a": 0.6, "along c": 0.97}, "electron_density_of_states_mass_mₑ": 1.3, "effective_density_of_conduction_states_at_300_K_per_cm3": 3.7e+19, "conduction_bottom_at": "near k = (0.22, 0, 0)", "distance_to_the_next_conduction_band_eV": 0.0, "hole_mass_mₑ": 3.4, "hole_masses_by_direction_mₑ": {"along a": 2.2, "along c": 3.4, "along b": 7.2}, "hole_density_of_states_mass_mₑ": 5.1, "effective_density_of_valence_states_at_300_K_per_cm3": 2.9e+20, "valence_top_at": "Γ", "distance_to_the_next_valence_band_eV": 0.0}, "structure": {"cell": {"a": 8.596, "b": 6.292, "c": 11.057}, "sites": [["Cs", "4c", 0.0169, 0.25, 0.1841], ["Cs", "4c", 0.3408, 0.25, 0.9042], ["Zn", "4c", 0.2539, 0.25, 0.5846], ["H", "4c", 0.194, 0.25, 0.4423], ["H", "4c", 0.4452, 0.25, 0.5952], ["H", "8d", 0.184, 0.0356, 0.6512]], "relaxed_in": "r²SCAN", "starting_structure": "a calculated one from the Materials Project"}, "ground_state": {"method": "r²SCAN", "program": "dft", "energy_above_hull_meV_per_atom": 0, "magnetic_order": "none"}, "run_times": {"this_property": ["r²SCAN single point with band energies, 6 runs (28 atoms, 16 k-points): from 11 s (bands at 24 k-points) to 48 s (bands at 320 k-points) on 16 vCPUs (AMD EPYC), summing to 3.3 min.", "r²SCAN single point with band energies (28 atoms, 16 k-points, bands at 1 k-point): 19 s on 4 vCPUs (Intel Xeon).", "BoltzTraP2, band interpolation and Boltzmann transport (28 atoms, 14 bands, 583 irreducible k-points): 6 s on 4 vCPUs (AMD EPYC).", "Together these used 54 vCPU-minutes."]}}